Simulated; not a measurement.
{"formula": "Ce2C2Cl", "space_group": "C2/c", "property": "altermagnetism and spin splitting", "method": {"name": "r²SCAN", "program": "dft", "known_error": "Its classing of a given order agreed with a second analysis for all 137 antiferromagnets in our tests, so it is as sure as the calculated order and structure."}, "notes": ["These values belong to the calculated collinear order, which may well not be the real one, and another order would have others.", "The remaining notes are on the crystal's structure and ground state.", "r²SCAN leaves the 4f electron of trivalent Ce at the Fermi level, which can make an insulator a metal. A partly filled 4f shell has several states in r²SCAN, and a calculation can end in one that is up to 0.1 eV per atom above the lowest.", "r²SCAN can give a metal moments that are too large, or that the real one lacks, and can choose the wrong order."], "caution": "The crystal's structure or ground state is in some doubt; see the notes after the results.", "structure": {"cell": {"a": 14.646, "b": 4.14, "c": 6.605, "beta": 100.94}, "sites": [["Ce", "8f", 0.1504, 0.1921, 0.1502], ["C", "8f", 0.2217, 0.3677, 0.5279], ["Cl", "4e", 0, 0.7063, 0.25]], "relaxed_in": "r²SCAN", "starting_structure": "a calculated one from the Materials Project"}, "values": {"is_altermagnet": false, "largest_spin_moment_within_a_sphere_μB": 0.79}, "ground_state": {"method": "r²SCAN", "program": "dft", "energy_above_hull_meV_per_atom": 0, "magnetic_order": "antiferromagnetic"}, "notes_on_the_results": {"notes": ["In the calculated order, spins are opposed in half of the Ce–Ce pairs at 3.62 Å and in none at 3.67 Å. The real crystal's pattern can be another.", "It isn't an altermagnet, since a translation takes one spin's atoms to the other's, which makes the two spins' bands the same at every k-point. None of the orders that were searched is one.", "The remaining notes are on the crystal's structure and ground state.", "One compound that might be among its lowest competing phases, Ce₁₈C₁₈Cl₁₁ (from the Materials Project, space group P-1, with 47 atoms in its primitive cell), went uncalculated, so the energy above the hull may be too low."]}}